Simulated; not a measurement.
{"formula": "ZnNb6Te8", "space_group": "P-3", "property": "orbital make-up of the electronic states", "method": {"name": "r²SCAN, with Löwdin's projections of the states", "program": "our DFT code", "known_error": "In our tests on 61 crystals, our DFT code and VASP agreed within 0.05 eV on a centre and 1 point on a share nine times in ten, but another choice of orbitals often changes a share by 10 to 60% of itself, and typically moves a centre by 0.1 eV, or by 0.3 for an early metal's d and 0.7 for a metal's p."}, "notes": ["Our DFT code projects the states on free atoms' orbitals, made orthogonal by Löwdin's method, and our own script averages over energy, so counts and shares are approximate.", "A shell's centre is the mean energy of the middle 80% of its filled states, over all its element's atoms, and its marks are the means around their 10% and 90% points. Its count includes its share of the bonds, so a formally empty shell has one too.", "In our tests against measurement (in arXiv:1505.05245 and arXiv:2007.11150), r²SCAN put the d states of Zn and Cd 1.6 to 3.2 eV too high.", "Energies are from the Fermi level, and states are counted down to −17 eV. A shell may have gaps between its marks, so its centre is a mean and needn't be a level. Weight in a distant band can pull a mark far out, and the centre too.", "Densities of states are of both spins, and are converged to about 5%, except beside narrow peaks and in dips. Those at the Fermi level are averaged over about 0.1 eV, so beside a steep edge they take in its tail.", "The rest of the states lies in shells that aren't named, such as most elements' outer s, or in no orbital, as between the atoms. Most metals' empty p shells aren't projected on, so their neighbours' counts and shares take in part of that weight.", "These states are calculated without spin–orbit coupling, which would split Te 5p."], "structure": {"cell": {"a": 10.77, "c": 3.659}, "sites": [["Zn", "1a", 0, 0, 0], ["Nb", "6g", 0.1012, 0.4883, 0.25], ["Te", "2d", "1/3", "2/3", 0.7502], ["Te", "6g", 0.0639, 0.7278, 0.2499]], "relaxed_in": "r²SCAN", "starting_structure": "a calculated one from the Alexandria database"}, "values": {"filled_shells": {"Zn 3d": {"electrons_per_atom": 10.0, "centre_eV": -6.52, "lower_mark_eV": -6.6, "upper_mark_eV": -6.5}, "Nb 4d": {"electrons_per_atom": 4.4, "centre_eV": -2.3, "lower_mark_eV": -6.5, "upper_mark_eV": -0.5}, "Te 5s": {"electrons_per_atom": 1.7, "centre_eV": -11.82, "lower_mark_eV": -12.8, "upper_mark_eV": -8.6}, "Te 5p": {"electrons_per_atom": 4.2, "centre_eV": -3.58, "lower_mark_eV": -5.6, "upper_mark_eV": -1.5}}, "states_at_the_fermi_level_per_eV_per_atom": 0.44, "mean_states_per_eV_per_atom_in_ranges_from_the_fermi_level": {"−1.5 to 0 eV": 0.72, "−0.3 to 0 eV": 0.46, "0 to 0.3 eV": 0.29, "0 to 1.5 eV": 0.42}, "shares_at_the_fermi_level_percent": {"Nb 4d": 70, "Te 5p": 25, "Te 5s": 1, "the rest": 5}, "states_at_the_fermi_level_per_eV_per_atom_of_its_element": {"Zn 3d": 0.0, "Nb 4d": 0.77, "Te 5s": 0.007, "Te 5p": 0.2}}, "ground_state": {"method": "r²SCAN", "program": "our DFT code", "energy_above_hull_meV_per_atom": 81, "magnetic_order": "none"}, "notes_on_the_results": {"notes": ["Within 1.5 eV of the Fermi level the density of states, per eV and atom and averaged over about 0.1 eV, is highest (1.14) at −1.40 eV. It stays above half of that from −1.58 to −0.73 eV, which reaches beyond those 1.5 eV. Within 1.5 eV of the Fermi level it is lowest (0.18) at +0.45 eV."]}, "run_times": {"this_property": ["Our DFT code, r²SCAN single point with density of states (15 atoms, 160 k-points, 882-point k-mesh for the density of states): 51 s on 16 vCPUs (Intel Xeon)."]}}